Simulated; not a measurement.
{"formula": "BaZnP2O7", "space_group": "P-1", "property": "the electronic and static permittivities, Born charges and optical vibrations at Γ", "method": {"name": "the dielectric response, starting from the crystal as relaxed in LDA", "program": "our DFT code", "run_in": "LDA", "as_run": ["Our DFT code calculated the response to a field and the vibrations at Γ by perturbation theory in LDA, for the relaxed crystal."], "by_quantity": ["birefringence: LDA, of the electrons alone, at long wavelengths; in size", "refractive index: LDA, of the electrons alone, at long wavelengths"], "in_general": "Perturbation theory gives the electronic permittivity and, except in most magnets, the Born charges. Where it can't take the ground state's functional, another stands in. Harmonic vibrations give the ions' part. Against measurements, r²SCAN's electronic permittivity was typically 5% off (HSE06's 2%), at worst 31% high or 66% low, and the top frequency 3%. Across 120 crystals, r²SCAN's static permittivity was typically 4% off below 20, and 21% above. Our DFT code gives the electrons' response and force constants. A repeat uses VASP. Our own scripts take slopes where runs give only forces or Berry phases, impose symmetry and sum rules, find the modes, and apply Gonze and Lee's formulas."}, "notes": ["Our DFT code calculated the response to a field and the vibrations at Γ by perturbation theory in LDA, for the relaxed crystal."], "structure": {"cell": {"a": 5.233, "b": 7.193, "c": 7.455, "alpha": 102.43, "beta": 92.65, "gamma": 94.24}, "sites": [["Ba", "2i", 0.1981, 0.2752, 0.4306], ["Zn", "2i", 0.1996, 0.1124, 0.8947], ["P", "2i", 0.2998, 0.7683, 0.29], ["P", "2i", 0.2939, 0.684, 0.8997], ["O", "2i", 0.0669, 0.8865, 0.3006], ["O", "2i", 0.1081, 0.8434, 0.9072], ["O", "2i", 0.2092, 0.5132, 0.7521], ["O", "2i", 0.2723, 0.622, 0.0932], ["O", "2i", 0.2989, 0.651, 0.4349], ["O", "2i", 0.4292, 0.2339, 0.1051], ["O", "2i", 0.4504, 0.1061, 0.7001]], "relaxed_in": "LDA", "starting_structure": "a measured one from the Crystallography Open Database"}, "values": {"electronic_permittivity": 3.1, "static_permittivity": 9.1, "refractive_index": 1.762, "birefringence": 0.051, "lowest_optical_vibration_at_Γ_in_cm⁻¹": 55, "highest_vibration_at_Γ_without_the_longitudinal_shift_in_cm⁻¹": 1213, "highest_vibration_at_Γ_with_the_longitudinal_shift_in_cm⁻¹": 1255}, "notes_on_the_results": {"notes": ["Electronic permittivity ε∞, with the ions held: principal values of 3.00, 3.13 and 3.18, with a mean of 3.10. Well below the gap and above the vibrations, the mean gives a refractive index of 1.762, and the birefringence is 0.051.", "Born charges in e, as means over directions, with their range over an element's sites: Ba +2.85, Zn +2.26, P +3.45 to +3.50, O −1.81 to −1.65.", "Static permittivity, with the ions free and the cell held: principal values of 7.14, 9.01 and 11.1, with a mean of 9.07. Of the 5.97 that the ions add to the mean, 0.98 comes from the vibration at 72 cm⁻¹ (kinetic energy 46% Ba, 27% O and 19% Zn), 0.78 from that at 149 cm⁻¹ (52% O, 18% Zn, 17% Ba and 13% P) and 0.75 from that at 120 cm⁻¹ (65% O, 16% Zn and 14% P). The polar vibrations' mean frequency, weighted by what each adds and taken over inverse squares, is 127 cm⁻¹.", "Optical vibrations at Γ, without the longitudinal shift, run from 55 to 1213 cm⁻¹, and number 63. The lowest one's kinetic energy is 45% Ba, 23% O and 23% Zn, and the highest one's 57% O and 43% P. With the field that a long polar wave brings, the highest frequency in any direction is 1255 cm⁻¹."]}, "run_times": {"this_calculation": ["Our DFT code, LDA DFPT Γ-point phonons, permittivity and Born charges with their ground state (22 atoms, 36 k-points, further k-points of its own for the field's response): 46 s on 16 vCPUs (Intel Xeon)."]}}